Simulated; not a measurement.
{"formula": "LaZn2Ge2", "space_group": "P4/nmm", "property": "orbital make-up of the electronic states", "method": {"name": "r²SCAN, with Löwdin's projections of the states", "program": "our DFT code", "known_error": "In our tests on 61 crystals, our DFT code and VASP agreed within 0.05 eV on a centre and 1 point on a share nine times in ten, but another choice of orbitals often changes a share by 10 to 60% of itself, and typically moves a centre by 0.1 eV, or by 0.3 for an early metal's d and 0.7 for a metal's p."}, "notes": ["Our DFT code projects the states on free atoms' orbitals, made orthogonal by Löwdin's method, and our own script averages over energy, so counts and shares are approximate.", "A shell's centre is the mean energy of the middle 80% of its filled states, over all its element's atoms, and its marks are the means around their 10% and 90% points. Its count includes its share of the bonds, so a formally empty shell has one too.", "In our tests against measurement (in arXiv:1505.05245 and arXiv:2007.11150), r²SCAN put the d states of Zn and Cd 1.6 to 3.2 eV too high.", "Energies are from the Fermi level, and states are counted down to −12 eV, or −17 for La 5d, Zn 3d, Ge 4s and Ge 4p. A shell may have gaps between its marks, so its centre is a mean and needn't be a level. Weight in a distant band can pull a mark far out, and the centre too.", "Densities of states are of both spins, and are converged to about 5%, except beside narrow peaks and in dips. Those at the Fermi level are averaged over about 0.1 eV, so beside a steep edge they take in its tail.", "The rest of the states lies in shells that aren't named, such as most elements' outer s, or in no orbital, as between the atoms. Most metals' empty p shells aren't projected on, so their neighbours' counts and shares take in part of that weight.", "The d shell of La is wide enough to take in part of the neighbours' states, so its weight in the filled states and at the Fermi level can be too high.", "The f shell of La is empty in the free atom, so its count is mixed in from other states, and its weight in the filled states and at the Fermi level depends much on the projection."], "caution": "The crystal's structure or ground state is in some doubt; see the notes after the results.", "structure": {"origin_choice": 2, "cell": {"a": 4.467, "c": 9.967}, "sites": [["La", "2c", 0.25, 0.25, 0.2551], ["Zn", "2a", 0.75, 0.25, 0], ["Zn", "2c", 0.25, 0.25, 0.6233], ["Ge", "2b", 0.75, 0.25, 0.5], ["Ge", "2c", 0.25, 0.25, 0.8681]], "relaxed_in": "r²SCAN", "starting_structure": "a calculated one from the Alexandria database"}, "values": {"filled_shells": {"La 5d": {"electrons_per_atom": 2.2, "centre_eV": -3.44, "lower_mark_eV": -9.0, "upper_mark_eV": -1.0}, "La 4f": {"electrons_per_atom": 0.2, "centre_eV": -1.75, "lower_mark_eV": -5.4, "upper_mark_eV": -0.3}, "Zn 3d": {"electrons_per_atom": 9.9, "centre_eV": -8.21, "lower_mark_eV": -8.5, "upper_mark_eV": -7.8}, "Ge 4s": {"electrons_per_atom": 1.6, "centre_eV": -9.08, "lower_mark_eV": -11.1, "upper_mark_eV": -3.9}, "Ge 4p": {"electrons_per_atom": 3.4, "centre_eV": -3.42, "lower_mark_eV": -7.2, "upper_mark_eV": -1.2}}, "states_at_the_fermi_level_per_eV_per_atom": 0.25, "mean_states_per_eV_per_atom_in_ranges_from_the_fermi_level": {"−1.5 to 0 eV": 0.24, "−0.3 to 0 eV": 0.2, "0 to 0.3 eV": 0.28, "0 to 1.5 eV": 0.88}, "shares_at_the_fermi_level_percent": {"Ge 4p": 31, "La 5d": 30, "La 4f": 10, "Ge 4s": 5, "Zn 3d": 1, "the rest": 22}, "states_at_the_fermi_level_per_eV_per_atom_of_its_element": {"La 5d": 0.38, "La 4f": 0.13, "Zn 3d": 0.008, "Ge 4s": 0.031, "Ge 4p": 0.19}}, "ground_state": {"method": "r²SCAN", "program": "our DFT code", "energy_above_hull_meV_per_atom": 28, "magnetic_order": "none"}, "notes_on_the_results": {"notes": ["Within 1.5 eV of the Fermi level the density of states, per eV and atom and averaged over about 0.1 eV, is highest (3.37) at the upper end of that range. Within 1.5 eV of the Fermi level it is lowest (0.15) at −0.30 eV.", "The remaining notes are on the crystal's structure and ground state.", "Another structure of this formula, one from Alexandria in space group I4/mmm, lies 6 meV per atom below the crystal."]}, "run_times": {"this_property": ["Our DFT code, r²SCAN single point with density of states (10 atoms, 256 k-points, 1,575-point k-mesh for the density of states): 21 s on 16 vCPUs (AMD EPYC)."]}}